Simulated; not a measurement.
{"formula": "SrCO3", "space_group": "P2_1/m", "property": "refractive index and optical absorption", "method": {"name": "r²SCAN by independent particles, moved to HSE06's gap, without excitons, local fields, phonons or spin–orbit coupling", "program": "dft", "known_error": "In our tests on 54 crystals with direct gaps over 1.2 eV, it missed the refractive index measured below the gap by 3% on average, while Abbe numbers were about a quarter too high, and absorption near the edge was often only half the measured."}, "notes": ["Local fields, which are strong in a molecule or a molecular ion, would lower the index most along its bonds, and can halve the birefringence, though they hardly changed a carbonate's.", "The onsets share the error of HSE06's gap. In our tests on 19 crystals other than halides to which it gave over 6 eV, HSE06 missed the measured gap, mostly an edge of absorption, by 0.65 eV on average, and was usually too narrow.", "Coordinates of k are in the reciprocal axes of the conventional cell.", "The remaining notes are on the crystal's structure and ground state.", "The gap in r²SCAN is typically 20 to 30% too narrow, by our tests."], "structure": {"cell": {"a": 4.298, "b": 5.081, "c": 6.419, "beta": 108.22}, "sites": [["Sr", "2e", 0.1082, 0.25, 0.2723], ["C", "2e", 0.5013, 0.25, 0.746], ["O", "2e", 0.8029, 0.25, 0.8683], ["O", "4f", 0.3554, 0.0307, 0.6785]], "relaxed_in": "r²SCAN", "starting_structure": "a guess, made by putting other elements into another crystal's structure, and relaxing or resizing it with learned potentials"}, "values": {"refractive_index_at_long_wavelengths": 1.62, "electronic_permittivity": 2.63, "refractive_index_at_589_nm": 1.63, "refractive_index_at_589_nm_by_polarisation": {"at 21° from c": 1.51, "along b": 1.69, "at 39° from a": 1.7}, "birefringence_at_long_wavelengths": 0.174, "birefringence_at_589_nm": 0.182, "abbe_number": 69, "onset_of_direct_absorption_at_1_per_μm_eV": 7.52, "onset_above_band_gap_eV": 1.0, "onset_of_direct_absorption_at_10_per_μm_eV": 8.22, "direct_absorption_at_589_nm_per_μm": 0, "efficiency_of_an_ideal_solar_cell_0.5_μm_thick_by_direct_absorption_percent": 0.0}, "measured": ["Measured on SrCO3 (aragonite type, Pnma): refractive index 1.62 (average over the principal directions).", "Measured on SrCO3 (Pnma): refractive index 1.61 (at 589 nm).", "Measured on SrCO3 (strontianite, Pnma): size of the birefringence 0.15 (single crystal, at 589 nm).", "Measured on SrCO3 (strontianite, Pnma): size of the birefringence 0.148 (at 589 nm)."], "ground_state": {"method": "r²SCAN", "program": "dft", "energy_above_hull_meV_per_atom": 18, "magnetic_order": "none"}, "notes_on_the_results": {"notes": ["Every transition is moved up by 1.29 eV, which makes the least direct gap 6.67 eV, as in HSE06. The band gap in HSE06 is 6.52 eV, and without phonons nothing is absorbed between the two.", "The transition across r²SCAN's least direct gap, at a point near k = (0.32, 0, −0.45), is weak: its Kane energy 2|p|²/m is 0.02 eV, as a mean over polarisations. The first transition at that point whose mean Kane energy is 1 eV or more lies 1.90 eV higher.", "Direct absorption that is under 1 per μm, but can still matter in a thick piece, begins at the least direct gap of 6.67 eV.", "Some polarisation reaches 1 per μm at 7.38 eV, and at 8.17 eV all of them do, a spread of 0.79 eV. The first polarisation lies along b and the last at 16° from c, 90° apart.", "Up to 14 eV, the mean ε₂, smoothed by 0.1 eV, has peaks of 4.3 at 9.0 eV, 2.2 at 12.1 eV and 1.9 at 12.8 eV.", "The remaining notes are on the crystal's structure and ground state.", "The crystal's relaxation began in space group P-1 with 10 atoms in the primitive cell, and ended within 0.03 Å of the higher symmetry of space group P2_1/m.", "The crystal lies 18 meV per atom above another structure of this formula, a measured one (COD 9008198) in space group Pnma."]}, "run_times": {"this_property": ["HSE06 single point with band energies (10 atoms, 40 k-points, bands at 4 k-points): 5 s on 16 vCPUs (AMD EPYC).", "r²SCAN single point with independent-particle optics (10 atoms, 150 k-points, 75-point k-mesh for the optics, 72 bands, k·p interpolation between the k-points): 32 s on 4 vCPUs (AMD EPYC).", "r²SCAN single point with independent-particle optics (10 atoms, 150 k-points, 1 k-point for the optics, 30 empty bands): 13 s on 4 vCPUs (AMD EPYC).", "Together these used 4.3 vCPU-minutes."]}}